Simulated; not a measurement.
{"formula": "BaAg2P4", "space_group": "Fddd", "property": "plasma frequency and Fermi velocity", "method": {"name": "r²SCAN", "program": "The DFT code and BoltzTraP2 26.3.1", "known_error": "In our tests on 28 metals, its plasma frequencies missed the measured ones by 13% in the median and were mostly too high, most of all in the magnets Fe and FeSn, at 1.7 and 2.6 times the measured."}, "notes": ["BoltzTraP2 interpolated the bands from 408 irreducible k-points. The sums over the Fermi surface are at 300 K, without spin–orbit coupling. The plasma frequency is Drude's, unscreened. All electrons are taken to have one mean free path λ, which isn't calculated. Correlations that make electrons heavier are left out."], "caution": "Some of these results are doubtful; see the notes after them.", "values": {"plasma_frequency_eV": 1.43, "rms_fermi_velocity_1e5_m_per_s": 4.66, "resistivity_times_mean_free_path_1e-16_ohm_m2": 115, "lowest_plasma_frequency_eV": 1.31, "highest_plasma_frequency_eV": 1.56, "resistivity_times_mean_free_path_along_best_axis_1e-16_ohm_m2": 101, "resistivity_times_mean_free_path_along_worst_axis_1e-16_ohm_m2": 135}, "structure": {"origin_choice": 2, "cell": {"a": 5.645, "b": 10.609, "c": 20.48}, "sites": [["Ba", "8a", 0.125, 0.125, 0.125], ["Ag", "16g", 0.125, 0.125, 0.5015], ["P", "32h", 0.0437, 0.3153, 0.5772]], "relaxed_in": "r²SCAN", "starting_structure": "a calculated one, made by putting other elements into a structure from the Materials Project or the Crystallography Open Database and relaxing it with the learned potential PET-OMat"}, "ground_state": {"method": "r²SCAN", "program": "dft", "energy_above_hull_meV_per_atom": 34, "magnetic_order": "none"}, "notes_on_the_results": {"notes": ["The plasma frequency is 1.56 eV along b, 1.39 along c and 1.31 along a, with a root mean square of 1.43. On their own k-mesh, these sums have 0.078 states per eV and atom at the Fermi level.", "The resistivity times λ is 101 × 10⁻¹⁶ Ω m² along b, 115 along c and 135 along a, with a harmonic mean of 115.", "In this method it has few carriers, whose number rests on a slight overlap of the bands, so these figures are only rough."]}, "run_times": {"this_property": ["r²SCAN single point with band energies, 5 runs (14 atoms, 160 k-points): from 17 s (bands at 147 k-points) to 23 s (bands at 408 k-points) on 16 vCPUs (AMD EPYC), summing to 1.8 min.", "BoltzTraP2, band interpolation and Boltzmann transport, 3 runs (14 atoms, 4 bands): from 3 s (65 irreducible k-points) to 4 s (408 irreducible k-points) on 4 vCPUs (AMD EPYC), summing to 10 s.", "Together these used 29 vCPU-minutes."]}}